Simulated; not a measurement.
{"formula": "SrSbF", "space_group": "P2_1/m", "property": "Mössbauer parameters", "of": {"nucleus": "121Sb"}, "method": {"name": "r²SCAN+rVV10", "program": "dft", "known_error": "In our tests its isomer shifts missed 16 measured ones by 0.5 mm/s on average, and its quadrupole couplings missed 83 measured ones of various elements, three of them Sb's, by 10% in the median."}, "notes": ["The parameters are for atoms at rest. Velocities are for the γ ray of 37.13 keV. The coupling is eQVzz, for the ground level's tabulated quadrupole moment Q of −543 mb (Stone, IAEA, INDC(NDS)-0833, 2021).", "The isomer shift is against InSb, from the density at the nucleus by a straight line that is fitted to the measured shifts of 16 sites. In our tests that line put InSb itself at +0.47 mm/s, and not at zero. How well it ranks similar crystals hasn't been tested.", "Spin–orbit coupling is left out, which can move the gradients at and beside Sb. In our tests it moved some heavy elements' by next to nothing, and Bi's in Bi₂Se₃ by over half."], "values": {"sites": {"Sb": {"isomer_shift_mm_per_s": -1.11, "quadrupole_coupling_mm_per_s": 20.42, "Vzz_1e21_V_per_m2": -46.6, "asymmetry": 0.1, "Vzz_axis": "along c"}}}, "structure": {"cell": {"a": 4.359, "b": 4.393, "c": 7.833, "beta": 91.63}, "sites": [["Sr", "2e", 0.2426, 0.25, 0.3371], ["Sb", "2e", 0.7274, 0.25, 0.9999], ["F", "2e", 0.7514, 0.25, 0.5005]], "relaxed_in": "r²SCAN+rVV10", "starting_structure": "a calculated one from the Alexandria database"}, "ground_state": {"method": "r²SCAN+rVV10", "program": "dft", "energy_above_hull_meV_per_atom": 75, "magnetic_order": "none"}, "notes_on_the_results": {"notes": ["By Löwdin's projections, Sb's valence shell holds 1.62 s and 3.50 p electrons, of which the p orbital along the axis of Vzz holds 1.51 electrons, and the two across it 1.00 each on average. These counts move charge from anions to cations, so they compare only between sites with like neighbours, and to about 0.03 electron. In our tests such counts followed large changes of a gradient, but not always those of about 10%. In a few test crystals an s electron was worth about −19 mm/s of shift, and a p electron +1."]}, "run_times": {"this_property": ["r²SCAN+rVV10 single point with electric field gradients, 2 runs (6 atoms): 13 s (1,280 k-points) and 19 s (2,704 k-points) on 16 vCPUs (AMD EPYC).", "r²SCAN+rVV10 single point (6 atoms, 576 k-points): 10 s on 16 vCPUs (AMD EPYC).", "Together these used 11 vCPU-minutes."]}}